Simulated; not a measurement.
{"formula": "Sr12As5N2", "space_group": "C2/m", "property": "orbital make-up of the electronic states", "method": {"name": "r²SCAN+rVV10, with Löwdin's projections of the states", "program": "our DFT code", "known_error": "In our tests on 61 crystals, our DFT code and VASP agreed within 0.05 eV on a centre and 1 point on a share nine times in ten, but another choice of orbitals often changes a share by 10 to 60% of itself, and typically moves a centre by 0.1 eV, or by 0.3 for an early metal's d and 0.7 for a metal's p."}, "notes": ["Our DFT code projects the states on free atoms' orbitals, made orthogonal by Löwdin's method, and our own script averages over energy, so counts and shares are approximate.", "A shell's centre is the mean energy of the middle 80% of its filled states, over all its element's atoms, and its marks are the means around their 10% and 90% points. Its count includes its share of the bonds, so a formally empty shell has one too.", "What a shell has below the lowest energy that is counted, as in the 2s bands of N, O and F, is left out, so its count can be short.", "Energies are from the Fermi level, and states are counted down to −12 eV, or −17 for As 4s. A shell may have gaps between its marks, so its centre is a mean and needn't be a level. Weight in a distant band can pull a mark far out, and the centre too.", "Densities of states are of both spins, and are converged to about 5%, except beside narrow peaks and in dips. Those at the Fermi level are averaged over about 0.1 eV, so beside a steep edge they take in its tail.", "The rest of the states lies in shells that aren't named, such as most elements' outer s, or in no orbital, as between the atoms. Most metals' empty p shells aren't projected on, so their neighbours' counts and shares take in part of that weight.", "The empty d shell of Sr is projected on for the shares, and not for the counts.", "The d shell of Sr is wide enough to take in part of the neighbours' states, so its weight at the Fermi level can be too high."], "caution": "The crystal's structure or ground state is in some doubt; see the notes after the results.", "values": {"filled_shells": {"As 4s": {"electrons_per_atom": 1.8, "centre_eV": -10.42, "lower_mark_eV": -10.6, "upper_mark_eV": -10.1}, "As 4p": {"electrons_per_atom": 4.9, "centre_eV": -2.35, "lower_mark_eV": -3.2, "upper_mark_eV": -1.9}, "N 2p": {"electrons_per_atom": 4.8, "centre_eV": -2.19, "lower_mark_eV": -2.9, "upper_mark_eV": -1.8}}, "states_at_the_fermi_level_per_eV_per_atom": 0.22, "mean_states_per_eV_per_atom_in_ranges_from_the_fermi_level": {"−1.5 to 0 eV": 0.11, "−0.3 to 0 eV": 0.26, "0 to 0.3 eV": 0.28, "0 to 1.5 eV": 0.61}, "shares_at_the_fermi_level_percent": {"Sr 4d": 64, "As 4p": 10, "As 4s": 2, "N 2p": 2, "the rest": 23}, "states_at_the_fermi_level_per_eV_per_atom_of_its_element": {"Sr 4d": 0.22, "As 4s": 0.017, "As 4p": 0.081, "N 2p": 0.037}}, "structure": {"cell": {"a": 17.02, "b": 7.844, "c": 9.711, "beta": 106.56}, "sites": [["Sr", "4i", 0.0036, 0, 0.3234], ["Sr", "4i", 0.4988, 0, 0.3148], ["Sr", "8j", 0.1498, 0.251, 0.0721], ["Sr", "8j", 0.1618, 0.2568, 0.5832], ["As", "2a", 0, 0, 0], ["As", "4i", 0.3068, 0, 0.1511], ["As", "4i", 0.314, 0, 0.6603], ["N", "4h", 0, 0.2471, 0.5]], "relaxed_in": "r²SCAN+rVV10", "starting_structure": "a calculated one from the Alexandria database"}, "ground_state": {"method": "r²SCAN+rVV10", "program": "our DFT code", "energy_above_hull_meV_per_atom": 74, "magnetic_order": "ferromagnetic", "kind_of_order_is_decided_in_this_method": false}, "notes_on_the_results": {"notes": ["Within 1.5 eV of the Fermi level the density of states, per eV and atom and averaged over about 0.1 eV, is highest (1.00) at +1.05 eV. Unaveraged, it is under 0.002, as in a gap or a very light band, from about −1.68 to −1.33 eV.", "The remaining notes are on the crystal's structure and ground state.", "The magnetic order is undecided, since a rougher run with opposed spins, which are slight within the atomic spheres, ended near or below parallel spins and wasn't followed up. DFT often gives a metal weak moments that the real one lacks, so this one's may not be real."]}, "run_times": {"this_property": ["Our DFT code, r²SCAN+rVV10 single point with density of states, 2 runs (19 atoms, 100 k-points, 700-point k-mesh for the density of states, spin-polarised): 5.6 to 7.1 min each on 16 vCPUs (AMD EPYC).", "Of these, the runs added for the analysis of the shells (methods run: r²SCAN+rVV10) used 1.9 vCPU-hours.", "Of these, the runs added for the analysis of the Fermi level (methods run: r²SCAN+rVV10) used 90 vCPU-minutes.", "A calculation may also rest on runs that weren't added for it."]}}